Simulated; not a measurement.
{"title": "Electromigration: the electrons' wind on dissolved Mo as it jumps into a vacancy of W", "method": "Plane-wave PAW DFT, at 570 eV with a Fermi–Dirac smearing of 0.1 eV and no spin–orbit coupling, in a cell of 64 sites at the cold lattice. r²SCAN relaxed this named jump's ends, from shaken starts, and its path, by a nudged elastic band of five images, and searched its start and top for lower electronic states. Other routes through the crystal weren't searched here. On a spline through that band, and with no further relaxation, 9 images (half of them by symmetry) gave self-consistent Hamiltonians on 5×5×5 k-points, which the program projected on s, p and d orbitals on 2×2×2. The highest energy is that of a parabola through the top three. The wind is from our own script, and not from that program. It sets each Hamiltonian into the infinite crystal, solves for the scattered waves at the Fermi level (broadened by 0.06 eV) to all orders, fills them as a current would with one relaxation time for all, and sums their work on the atom and its yielding neighbours. Between images it interpolates the Hamiltonians by a cubic, and takes more points of that wherever the force peaks. PBEsol, RPBE and LAK take the same path, scaled to each one's own volume of the crystal, and start from the same spin state. This is a jump in the bulk, whereas atoms in a thin line mostly move along its boundaries and faces. LAK's energies aren't given.", "our tests": "From cells of 64 sites to ones of 108 or 125, r²SCAN's K changed by 1 to 11% for the own atoms of Al, Cu and Mo, by 9 µΩ·cm (over half of a value near zero) for Rh's, and by 40% for Ni in NiAl. From about 100 sites to twice as many, it changed by 7% for that jump and by 4% for one of Al in CuAl2. Twice as many images changed it by 2% or less for Mn in Cu and Nb in Al3Nb, by 3 and 12 µΩ·cm (17% and nearly all, of values near zero) for Ir in IrAl and Rh in RhSi, and by 6 to 48% for Co in Cu, Rh, Ir, W and Co2Si, whose electronic state seems to switch on the way. A band of 11 images changed it by at most 5% in five crooked jumps, and twice the broadening raised Mo's by 11%. On unrelaxed jumps in PBEsol, a rough second route through the program's own linear response gave the force at the top within about 15% in Cu and Al and 35% in Mo. The single relaxation time is untested, and matters most where electrons and holes nearly cancel.", "lab check": "This method missed its lab check. Against 14 firmly measured effective charges times resistivities, nearly all in noble or simple metals, the main method had the wrong sign in 1 (sodium, whose cold cell distorted), and erred by a factor of 1.7 on average, with a wrong sign counted as tenfold. Against 14 less certain ones it had the wrong sign in 4, and the factor was 3.3. In transition metals its sign was wrong in 3 of 4. Most measurements include the direct force, and laboratories differ severalfold. We found none for Ru, Mo, Rh, Ir, W or a compound.", "host": {"formula": "W", "structure": "bcc", "space group": "Im-3m (229)", "a, b and c in r²SCAN, Å": [3.169, 3.169, 3.169]}, "jump": {"sites": "from the W site to another", "length, Å": 2.74, "in units of a, b and c": [0.5, 0.5, 0.5]}, "result": {"about": "K is the current's work over the whole jump, divided by the jump's length, the charge e and the current density. It's negative where the atom is pushed along the electrons' flow, towards the anode, and K over the metal's resistivity is the wind's part of this jump's effective charge Z*. The field's direct force isn't in it. An element's measured Z* combines all the jumps that carry it through the crystal, and a solute's also has the flow of vacancies around it.", "the wind's coefficient K, in µΩ·cm, for a current along the jump": {"r²SCAN": -25, "PBEsol": 23, "RPBE": -2, "LAK": -63}, "K with the Fermi level 0.05 eV lower and higher, in r²SCAN": [-35, -8], "direction": "The methods disagree on the wind's direction. K's real sign may be the opposite, since this method often had the wrong sign against the few, uncertain measurements in transition metals.", "the size of its mean force at 10 MA/cm², in r²SCAN, eV/µm": 0.025, "the highest energy over the start, with no current, eV": {"r²SCAN": 1.78, "PBEsol": 1.64, "RPBE": 1.56}, "rates": {"about": "The common logarithm of (kT/h) exp(−E/kT), per second, for this jump once the vacancy is there, with the highest energy as E. The prefactor is assumed, so it may be a power of ten or two off. In our tests, larger cells changed such barriers by up to 7%, or by up to about 2.5 powers of ten at 105 °C.", "105 °C": {"r²SCAN": -10.8, "PBEsol": -9.0, "RPBE": -7.9}, "400 °C": {"r²SCAN": -0.2, "PBEsol": 0.9, "RPBE": 1.5}}}, "along the path, in r²SCAN": {"the atom's progress along the jump at each image, Å": [0.02, 0.35, 0.69, 1.04, 1.37, 1.71, 2.06, 2.4, 2.72], "energy at each image, eV": [0.0, 0.51, 1.4, 1.74, 1.71, 1.74, 1.4, 0.51, 0.0], "K in each stretch between images, µΩ·cm": [169, -123, -121, -15, -15, -121, -123, 173], "its nearest atoms in r²SCAN, Å": {"at the start": ["3 W at 2.72", "2 W at 2.74", "1 W at 2.75", "1 W at 2.76", "3 W at 3.14", "3 W at 3.19"], "at the top": ["3 W at 2.66", "3 W at 2.72"]}, "the whole defect's resistivity, µΩ·cm per at.%": {"by our script, with Ziman's formula, along the jump": {"at the start": 15.0, "at the middle image": 19.5}}}, "series": ["The electrons' wind on dissolved Mo in conductors for wiring", "The electrons' wind on atoms that jump 2.74 Å into a vacancy of W"], "structures, in r²SCAN": {"crystal": {"primitive vectors, Å": [[-1.5845, 1.5845, 1.5845], [1.5845, -1.5845, 1.5845], [1.5845, 1.5845, -1.5845]], "atoms, Å": ["W 0 0 0"], "supercell, in primitive vectors": [[4, 0, 0], [0, 4, 0], [0, 0, 4]]}, "the jump's two sites, Å": [[0.0, 0.0, 0.0], [1.5845, 1.5845, 1.5845]], "the atom and its nearest at the start, from its first site": ["Mo 0.014 0.014 0.014", "W 1.582 1.583 -1.556", "W -1.557 1.583 1.582", "W 1.583 -1.556 1.584", "W -1.578 -1.577 1.585", "W -1.578 1.585 -1.578", "W 1.585 -1.578 -1.577", "W -1.581 -1.581 -1.581", "W 3.157 0.015 0.016", "W 0.014 0.014 3.158", "W 0.012 3.159 0.013", "W -3.174 -0.002 -0.001", "W -0.001 -3.173 -0.001", "W -0.001 -0.002 -3.175", "W 0.016 3.15 3.15", "W 3.151 3.151 0.015", "W 3.153 0.014 3.153"], "the atom and its nearest at the top, from its first site": ["Mo 0.608 0.608 0.606", "W 1.609 1.61 -1.645", "W -1.644 1.61 1.609", "W 1.61 -1.645 1.612", "W 3.179 -0.015 -0.013", "W -0.015 3.18 -0.015", "W -0.014 -0.015 3.178", "W 1.583 -1.56 -1.559", "W -1.561 1.583 -1.56", "W -1.56 -1.559 1.585", "W 3.125 3.124 0.02", "W 0.02 3.124 3.124", "W 3.125 0.02 3.126", "W -1.564 -1.565 -1.563", "W 0.004 0.004 -3.138", "W -3.138 0.004 0.005", "W 0.004 -3.138 0.005", "W 1.59 4.729 1.588", "W 4.73 1.589 1.589", "W 1.589 1.589 4.73", "W 3.168 3.169 3.168"]}, "run_times": ["r²SCAN relaxation of the perfect crystal (1 atoms): 5 s on 8 vCPUs (AMD EPYC).", "r²SCAN relaxations and nudged elastic band in the DFT code (63 atoms): 7,403 s on 16 vCPUs (Intel Xeon).", "r²SCAN single points along a jump, with their models in local orbitals, in the DFT code (63 atoms): 1,126 s on 16 vCPUs (AMD EPYC).", "PBEsol stresses of the perfect crystal, for its volume, in the DFT code (1 atoms): 7 s on 8 vCPUs (AMD EPYC).", "PBEsol single points along a jump, with their models in local orbitals, in the DFT code (63 atoms): 756 s on 16 vCPUs (Intel Xeon).", "RPBE stresses of the perfect crystal, for its volume, in the DFT code (1 atoms): 7 s on 8 vCPUs (AMD EPYC).", "RPBE single points along a jump, with their models in local orbitals, in the DFT code (63 atoms): 871 s on 16 vCPUs (Intel Xeon 6975P-C).", "LAK stresses of the perfect crystal, for its volume, in the DFT code (1 atoms): 7 s on 8 vCPUs (AMD EPYC).", "LAK single points along a jump, with their models in local orbitals, in the DFT code (63 atoms): 1,152 s on 16 vCPUs (Intel Xeon 6975P-C).", "r²SCAN residual resistivity in the DFT code (63 atoms): 279 s on 16 vCPUs (Intel Xeon 6975P-C)."]}